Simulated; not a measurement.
{"film": "amorphous Al₃O₃N", "guest": "Rh", "method": "Plane-wave PAW DFT in our DFT code, at Γ, in fixed periodic cells with one added atom of the guest. Many starts were proposed by a learned potential, and r²SCAN found every structure here, with a cutoff of 330 eV, coarse grids and a held total spin. Energies are single points at those structures, with a free spin and the program's search for lower electronic states, in r²SCAN, r²SCAN+rVV10 and PBEsol at 570 eV, and in HSE06 and DD-PBE0 at 510 eV. (The cutoffs are smooth, and the program's warnings quote their upper ends, 10% higher.) Another method may prefer another site, spin or path than r²SCAN's. DD-PBE0 is PBE0 with 1/ε∞ of exact exchange, here 0.31. A full shell with a wide gap was tested for a magnetic state only in r²SCAN. There is no spin–orbit coupling, and no thermal or zero-point term. A cell's highest filled and lowest empty Kohn–Sham levels are given where they lie at the guest, shifted for its images, which can put them outside the gap.", "cells": "The film is modelled by 6 periodic cells, with no surface, which were chosen from 12 for a low energy and a wide gap. First the learned potential PET-MAD-S 1.6 quenched them from the melt at a median rate of about 60 K/ps, with springs to keep hot anions from pairing. r²SCAN, in an earlier build of our DFT code, then aged each by keeping whichever of over 100 local disturbances lowered it, and r²SCAN+rVV10 relaxed it to zero stress. This record uses 2 of them.", "check_against_measurements": "We found no measured energy of solution or charge level to check these against. Ten ions' bonds in silica, two silicate glasses and As₂Se₃ were a mean of 3.7% from those in X-ray absorption, and mostly too long, which missed our mark of 3%. The measured ions have compensating charges nearby, which these lack, and six are in a glass of another composition.", "known_errors": "Cells scatter by a median 0.14 eV, and in 10 trials another seed's first search moved the stablest energy by a mean of 0.15 eV (each about 6% of a typical one), and at worst by 0.65 eV. In cells four times as large, 9 energies at charge +1 moved by a mean of 0.02 eV (about 1%), 16 at +2 by 0.10 eV (2%), and 10 at higher charges by 0.25 eV (5%), and at worst by 0.53 eV. About a tenth of charged sites have a potential that is centred away from the guest, and can be further off. VASP's r²SCAN, at the same structures, differed from 21 energies of solution by a mean of 0.04 eV (1.5%). A search twice as hard found a site over 0.1 eV lower for 16 of 81 charges, and ended that much higher for 3. Real films have rarer and deeper sites, and other defects, than a few small cells do, and their density may differ.", "film_alone": {"atoms_in_a_cell": {"Al": 48, "N": 16, "O": 48}, "density_g_per_cm3": 3.19, "r²SCAN_permittivity_at_Γ_as_a_median_of_three_cells": {"static": 8.93, "optical": 3.19}, "gap_at_Γ_eV": {"r²SCAN": 3.8, "r²SCAN+rVV10": 3.74, "PBEsol": 3.14, "HSE06": 4.7, "DD-PBE0": 5.99}}, "definitions": "An energy of solution is that of moving one atom from its own crystal (fcc Rh, relaxed in each semilocal method on a dense mesh), or from the vacuum, to the lowest site found in a cell. Any electrons go to or from the middle of that method's gap. A real contact sets another Fermi level, and each eV higher adds the charge × 1 eV, so a negative energy needn't mean that the metal dissolves. A charge is the whole cell's, and needn't be the guest's oxidation state. Its images are corrected by Kumagai and Oba's scheme. Charges from −1 to +3 were tried. A learned potential relaxed over 100 starts in a cell, in its voids and its bonds, and at each charge r²SCAN relaxed the lowest few and some others. The guest replaces no atom, so a slow reaction with the film could end lower. A charge has values only if r²SCAN leaves no loose electron, hole or spin in the film in at least half of the cells, though the film's own bonds may take up or give a pair of electrons. A level under 0 or over the gap lies in a band. Two of the film's atoms count as bonded up to 0.33 Å over their covalent radii's sum, unless both are Si, Ge, B or P and they share two or more N, O or C neighbours. A bond is listed as broken or made only if their distance also changes by over 0.5 Å, and a metal's contacts with metals, Si or Ge aren't listed.", "stablest_charge_at_mid-gap": {"r²SCAN": "+1", "r²SCAN+rVV10": "+1", "PBEsol": "+1", "HSE06": "+1", "DD-PBE0": "+1"}, "its_mean_energy_of_solution_eV": {"from_its_crystal": {"r²SCAN": 2.75, "r²SCAN+rVV10": 2.66, "PBEsol": 2.53}, "from_the_free_atom": {"r²SCAN": -2.66, "r²SCAN+rVV10": -3.13, "PBEsol": -4.15, "HSE06": -2.36, "DD-PBE0": -2.29}}, "references'_moments_μB": {"the_free_atom": 3.0}, "mean_charge_levels_over_the_valence_edge_eV": {"r²SCAN": {"+3/+2": 0.18, "+2/+1": 0.91, "+1/0": 2.17, "0/−1": 2.46}, "r²SCAN+rVV10": {"+3/+2": 0.18, "+2/+1": 0.91, "+1/0": 2.17, "0/−1": 2.45}, "PBEsol": {"+3/+2": 0.12, "+2/+1": 0.55, "+1/−1": 2.1}, "HSE06": {"+3/+2": 0.81, "+2/+1": 1.55, "+1/0": 2.91, "0/−1": 3.25}, "DD-PBE0": {"+3/+2": 1.49, "+2/+1": 2.29, "+1/0": 3.58, "0/−1": 4.07}}, "methods_agree_on": {"the_stablest_charge": true, "the_sign_from_its_crystal": true, "the_sign_from_the_free_atom": true}, "by_charge": {"−1": {"mean_from_its_crystal_eV": {"r²SCAN": 3.58, "r²SCAN+rVV10": 3.53, "PBEsol": 3.58}, "mean_from_the_free_atom_eV": {"r²SCAN": -1.83, "r²SCAN+rVV10": -2.25, "PBEsol": -3.09, "HSE06": -0.9, "DD-PBE0": -0.63}, "r²SCAN_lowest_sites": {"cell 1": {"from_its_crystal_eV": 3.86, "charge_correction_in_that_eV": 0.22, "film's_bonds_changed": {"broken": {"Al–N": 1}}, "neighbours_Å": "O 2.03, N 2.08, Al 2.25, Al 2.49", "guest's_Bader_charge_e": -0.83, "cell's_moment_μB": 0, "highest_filled_level": {"over_the_film's_valence_edge_eV": 2.72, "share_on_the_guest": 0.79}, "atoms_within_3.6_Å_of_the_guest_xyz": "O -1.12 -0.98 -1.38; N 0.88 1.43 1.22; Al 1.77 0.87 -1.07; Al 0.55 -1.17 -2.12; O -1.84 0.60 1.93; O -0.34 -1.69 2.22; Al -0.41 1.51 2.58; Al 0.87 2.97 0.23; O 2.15 -0.38 -2.36; Al -2.08 -1.21 2.17; N 1.30 2.57 -1.54; Al -2.48 -2.01 -1.08; Al -0.53 2.77 -1.98; N -2.08 1.69 -2.20; Al -1.85 -0.06 -2.96; O -0.75 3.45 -0.23; Al 0.41 -3.18 1.63"}, "cell 2": {"from_its_crystal_eV": 3.3, "charge_correction_in_that_eV": 0.17, "film's_bonds_changed": {"broken": {"Al–O": 5, "Al–N": 1}, "made": {"Al–O": 5}}, "neighbours_Å": "O 2.15, N 2.17, Al 2.37, Al 2.44", "guest's_Bader_charge_e": -0.97, "cell's_moment_μB": 0, "highest_filled_level": {"over_the_film's_valence_edge_eV": 2.06, "share_on_the_guest": 0.73}, "atoms_within_3.6_Å_of_the_guest_xyz": "O -1.95 0.45 0.78; N 1.42 -0.95 -1.34; Al 1.40 -0.48 1.85; Al 0.11 -2.22 -1.00; Al -2.41 -1.00 -0.26; Al 1.05 0.45 -2.51; Al -1.40 0.16 2.46; O -1.51 -1.74 -1.77; N 0.66 2.24 -2.19; O 0.21 -0.11 3.24; O -0.68 -3.18 0.38; O 1.56 2.87 0.31; O 1.65 -2.21 2.14; N 3.17 0.41 1.60"}}}, "0": {"mean_from_its_crystal_eV": {"r²SCAN": 3.02, "r²SCAN+rVV10": 2.96, "PBEsol": 3.22}, "mean_from_the_free_atom_eV": {"r²SCAN": -2.39, "r²SCAN+rVV10": -2.83, "PBEsol": -3.45, "HSE06": -1.8, "DD-PBE0": -1.71}, "r²SCAN_lowest_sites": {"cell 1": {"from_its_crystal_eV": 3.16, "film's_bonds_changed": {"broken": {"Al–N": 1}}, "neighbours_Å": "O 1.98, N 2.01, Al 2.28, O 2.64", "guest's_Bader_charge_e": -0.25, "cell's_moment_μB": 1.0, "guest's_Hirshfeld_moment_μB": 0.86, "highest_filled_level": {"over_the_film's_valence_edge_eV": 1.22, "share_on_the_guest": 0.7}, "lowest_empty_level": {"over_the_film's_valence_edge_eV": 2.59, "share_on_the_guest": 0.78}, "atoms_within_3.6_Å_of_the_guest_xyz": "O -0.94 -1.13 -1.32; N 0.74 1.52 1.08; Al 1.68 0.95 -1.21; O -0.45 -1.62 2.04; Al 0.46 -1.20 -2.39; O -1.96 0.67 1.83; Al -0.54 1.59 2.48; Al 0.75 3.06 0.08; O 2.00 -0.34 -2.45; Al -2.20 -1.15 2.03; N 1.14 2.60 -1.69; Al -2.49 -1.93 -1.19; Al 2.14 1.63 2.21; Al 0.29 -3.14 1.50; O 3.39 0.79 -0.63; Al 0.97 -1.23 3.17"}, "cell 2": {"from_its_crystal_eV": 2.87, "film's_bonds_changed": {"broken": {"Al–O": 5, "Al–N": 1}, "made": {"Al–O": 5}}, "neighbours_Å": "O 2.09, N 2.10, Al 2.38", "guest's_Bader_charge_e": -0.32, "cell's_moment_μB": 1.0, "guest's_Hirshfeld_moment_μB": 0.85, "highest_filled_level": {"over_the_film's_valence_edge_eV": 1.02, "share_on_the_guest": 0.7}, "lowest_empty_level": {"over_the_film's_valence_edge_eV": 2.6, "share_on_the_guest": 0.76}, "atoms_within_3.6_Å_of_the_guest_xyz": "O -1.93 -0.02 0.80; N 1.16 -1.08 -1.38; Al 1.24 -0.62 1.94; Al -0.14 -2.37 -1.06; Al 0.77 0.31 -2.59; Al -2.76 -1.22 -0.27; O 1.29 2.73 0.27; N 0.35 2.08 -2.21; O -1.76 -1.82 -1.73; Al -1.71 -0.09 2.55; O -0.08 -0.30 3.23; N 2.94 0.27 1.58; O -0.94 -3.21 0.36; Al 2.41 2.04 1.40; O 1.38 -2.37 2.12"}}}, "+1": {"mean_from_its_crystal_eV": {"r²SCAN": 2.75, "r²SCAN+rVV10": 2.66, "PBEsol": 2.53}, "mean_from_the_free_atom_eV": {"r²SCAN": -2.66, "r²SCAN+rVV10": -3.13, "PBEsol": -4.15, "HSE06": -2.36, "DD-PBE0": -2.29}, "r²SCAN_lowest_sites": {"cell 1": {"from_its_crystal_eV": 3.01, "charge_correction_in_that_eV": 0.09, "film's_bonds_changed": {"broken": {"Al–O": 1, "Al–N": 2}, "made": {"Al–O": 2}}, "neighbours_Å": "N 2.10, O 2.11, N 2.13, Al 2.27, N 2.31", "guest's_Bader_charge_e": -0.06, "cell's_moment_μB": 0, "highest_filled_level": {"over_the_film's_valence_edge_eV": 0.9, "share_on_the_guest": 0.65}, "lowest_empty_level": {"over_the_film's_valence_edge_eV": 3.33, "share_on_the_guest": 0.4}, "atoms_within_3.6_Å_of_the_guest_xyz": "N 1.25 0.27 1.67; O -0.98 -0.31 -1.85; N 1.18 1.44 -1.03; Al -1.26 1.35 1.32; N -2.07 -0.47 0.92; Al 0.22 -1.60 -1.96; Al 2.05 1.44 0.55; Al -0.49 2.34 -1.06; Al -2.64 0.08 -0.85; N -0.41 -2.83 -0.76; Al -1.99 -2.24 0.14; O 2.09 -1.21 -1.78; O -0.55 2.87 0.68; Al 2.18 0.55 -2.23; N -2.30 1.82 -1.41; Al 1.66 -1.28 2.54; O -0.80 1.49 3.02; Al 0.36 -3.38 0.82; Al 0.78 0.87 3.32; O 1.79 -2.70 1.51"}, "cell 2": {"from_its_crystal_eV": 2.49, "charge_correction_in_that_eV": 0.2, "film's_bonds_changed": {"broken": {"Al–O": 2, "Al–N": 1}, "made": {"Al–O": 2}}, "neighbours_Å": "N 2.06, O 2.10, O 2.20, O 2.25, Al 2.58", "guest's_Bader_charge_e": 0.16, "cell's_moment_μB": 0, "highest_filled_level": {"over_the_film's_valence_edge_eV": 0.85, "share_on_the_guest": 0.58}, "lowest_empty_level": {"over_the_film's_valence_edge_eV": 3.24, "share_on_the_guest": 0.49}, "atoms_within_3.6_Å_of_the_guest_xyz": "N 0.24 0.63 -1.94; O 1.47 1.50 -0.01; O -1.83 -1.20 0.23; O 0.09 -1.04 2.00; Al 1.48 -1.87 0.98; Al 1.43 -0.75 -2.02; Al 0.35 2.67 0.78; Al -1.13 1.80 -1.98; Al -0.25 0.66 2.82; N 1.42 -2.35 -0.96; Al -1.69 -1.39 1.99; Al 2.66 0.86 1.13; O -0.89 2.14 1.94; O 1.46 1.26 2.36; Al 1.78 1.79 -1.90; N -0.98 3.04 -0.57; O 2.90 0.35 -1.89; O -2.63 0.82 -2.13; O -2.00 0.09 2.87; N 3.14 -0.94 1.27; Al -2.21 2.64 0.83"}}}, "+2": {"mean_from_its_crystal_eV": {"r²SCAN": 3.74, "r²SCAN+rVV10": 3.62, "PBEsol": 3.55}, "mean_from_the_free_atom_eV": {"r²SCAN": -1.67, "r²SCAN+rVV10": -2.17, "PBEsol": -3.13, "HSE06": -1.55, "DD-PBE0": -1.58}, "r²SCAN_lowest_sites": {"cell 1": {"from_its_crystal_eV": 4.06, "charge_correction_in_that_eV": 0.59, "film's_bonds_changed": {"broken": {"Al–O": 1, "Al–N": 2}, "made": {"Al–O": 2}}, "neighbours_Å": "N 2.04, O 2.09, N 2.10, N 2.19, Al 2.33", "guest's_Bader_charge_e": 0.41, "cell's_moment_μB": 1.0, "guest's_Hirshfeld_moment_μB": 0.7, "highest_filled_level": {"over_the_film's_valence_edge_eV": -0.35, "share_on_the_guest": 0.57}, "lowest_empty_level": {"over_the_film's_valence_edge_eV": 0.74, "share_on_the_guest": 0.64}, "atoms_within_3.6_Å_of_the_guest_xyz": "N 1.25 0.34 1.57; O -0.96 -0.28 -1.83; N 1.07 1.47 -1.06; N -2.02 -0.32 0.77; Al -1.28 1.50 1.24; Al 0.21 -1.57 -2.06; Al 2.04 1.56 0.49; Al -0.51 2.50 -1.18; Al -2.66 0.17 -1.00; N -0.42 -2.76 -0.84; Al -2.01 -2.16 0.00; O 2.04 -1.11 -1.84; O -0.55 2.96 0.58; Al 2.12 0.64 -2.31; Al 1.65 -1.21 2.49; N -2.28 1.91 -1.52; Al 0.33 -3.30 0.75; O -0.80 1.60 2.92; O 1.76 -2.61 1.44; Al 0.78 0.97 3.24; O -1.03 -2.85 1.75"}, "cell 2": {"from_its_crystal_eV": 3.42, "charge_correction_in_that_eV": 0.78, "film's_bonds_changed": {"broken": {"Al–O": 2, "Al–N": 1}, "made": {"Al–O": 2}}, "neighbours_Å": "N 2.04, O 2.12, O 2.19, O 2.25, O 2.56", "guest's_Bader_charge_e": 0.69, "cell's_moment_μB": 1.0, "guest's_Hirshfeld_moment_μB": 0.79, "highest_filled_level": {"over_the_film's_valence_edge_eV": -0.11, "share_on_the_guest": 0.44}, "lowest_empty_level": {"over_the_film's_valence_edge_eV": 1.21, "share_on_the_guest": 0.68}, "atoms_within_3.6_Å_of_the_guest_xyz": "N 0.27 0.65 -1.91; O 1.53 1.47 -0.01; O -1.84 -1.15 0.28; O 0.13 -1.05 1.99; O -0.80 1.81 1.61; Al 1.50 -0.70 -2.08; Al 1.55 -1.89 1.09; N 1.38 -2.20 -0.89; Al 0.42 2.72 0.70; Al -1.09 1.84 -2.01; Al -0.18 0.64 2.86; Al -1.67 -1.38 2.04; Al 2.73 0.88 1.16; O 1.52 1.23 2.40; Al 1.82 1.84 -1.90; N -0.91 3.09 -0.63; O -2.58 0.83 -2.11; Al -2.15 2.65 0.76; O 2.94 0.40 -1.92; O -1.92 0.08 2.98; N 3.18 -0.93 1.30"}}}, "+3": {"mean_from_its_crystal_eV": {"r²SCAN": 5.46, "r²SCAN+rVV10": 5.31, "PBEsol": 4.99}, "mean_from_the_free_atom_eV": {"r²SCAN": 0.06, "r²SCAN+rVV10": -0.48, "PBEsol": -1.68, "HSE06": -0.01, "DD-PBE0": -0.08}, "r²SCAN_lowest_sites": {"cell 1": {"from_its_crystal_eV": 5.87, "charge_correction_in_that_eV": 1.59, "film's_bonds_changed": {"broken": {"Al–O": 6, "Al–N": 2}, "made": {"Al–O": 5, "Al–N": 1}}, "neighbours_Å": "O 1.96, N 1.98, O 2.02, O 2.09, N 2.31, O 2.39, Al 2.65", "guest's_Bader_charge_e": 0.96, "cell's_moment_μB": 0, "highest_filled_level": {"over_the_film's_valence_edge_eV": -1.36, "share_on_the_guest": 0.4}, "lowest_empty_level": {"over_the_film's_valence_edge_eV": 1.17, "share_on_the_guest": 0.48}, "atoms_within_3.6_Å_of_the_guest_xyz": "O 0.64 -0.69 -1.72; N 0.71 -1.72 0.69; O -1.70 -0.86 -0.69; O 1.94 0.54 0.56; N -0.60 1.29 1.82; O -0.26 2.09 -1.12; Al 1.07 1.01 -1.91; Al 1.17 0.73 2.24; Al -1.48 2.19 0.20; Al -2.05 -2.05 0.55; Al 2.61 -1.37 0.45; Al -0.70 -1.63 -2.58; O -1.69 -1.57 2.28; O -3.00 1.43 -0.26; Al 0.77 -3.25 -0.38; Al 0.47 -2.36 2.40; Al -1.44 0.13 3.09; Al -2.92 0.28 -1.74; O -1.64 -0.02 -3.03; O 2.84 0.83 -1.93; N 0.99 -0.80 3.32"}, "cell 2": {"from_its_crystal_eV": 5.05, "charge_correction_in_that_eV": 1.57, "film's_bonds_changed": {"broken": {"Al–O": 3, "Al–N": 3}, "made": {"Al–O": 3, "Al–N": 1}}, "neighbours_Å": "N 1.84, N 2.08, O 2.12, O 2.21, O 2.43", "guest's_Bader_charge_e": 0.92, "cell's_moment_μB": 0.0, "guest's_Hirshfeld_moment_μB": 0.1, "highest_filled_level": {"over_the_film's_valence_edge_eV": -0.43, "share_on_the_guest": 0.61}, "lowest_empty_level": {"over_the_film's_valence_edge_eV": 0.85, "share_on_the_guest": 0.44}, "atoms_within_3.6_Å_of_the_guest_xyz": "N 1.22 1.24 -0.63; N 1.63 -1.16 0.59; O -1.34 -0.58 1.54; O -1.59 1.31 -0.79; O -0.84 -2.17 -0.72; Al -0.19 2.53 -0.74; Al 2.73 -0.18 -0.59; Al 0.79 -2.73 0.06; O -0.44 -0.14 -2.85; Al -2.09 -1.93 0.67; Al -3.12 0.83 0.28; Al -1.18 -1.73 -2.57; Al 2.17 -1.18 2.43; O -3.30 -1.03 -0.25; Al -0.92 -0.69 3.27; O 0.83 -0.44 3.34; O 2.42 2.22 1.18; Al -1.64 1.59 -2.68"}}}}, "doubts": ["Some of these results are doubtful; see the notes after them."], "notes_on_the_results": {"doubts": ["At charge +3 in cell 1, the film ends 0.59 eV lower in r²SCAN once the guest is taken out again, and that gain isn't counted.", "At charge +3 in cell 2, the state in DD-PBE0 has opposite spins on different atoms, but the structure was found without spin."]}, "run_times": ["the guest's starting places, by geometry alone, 2 runs: 12 to 15 s each on 4 vCPUs (Intel Xeon).", "relaxations with a learned potential, and not DFT, 20 runs (113 atoms): 5 to 19 s each on one shared H100.", "relaxations at each charge, in r²SCAN at the searches' cutoff, in our DFT code, 2 runs (113 atoms): 168 to 182 s each on one H100.", "single points in r²SCAN, then r²SCAN+rVV10, then PBEsol, with the search for lower states, in our DFT code, 12 runs (112 to 113 atoms): 37 to 444 s each on 8 vCPUs (AMD EPYC, AMD EPYC 9755).", "single points in HSE06, then DD-PBE0, with the search for lower states, in our DFT code, 2 runs (112 atoms): 12 to 13 s each on one H200.", "relaxations of the film with the guest taken out, in r²SCAN at the searches' cutoff, in our DFT code, 2 runs (112 atoms): 192 to 249 s each on 4 vCPUs (AMD EPYC 9755).", "single points in r²SCAN, with the search for lower states, in our DFT code, 2 runs (112 atoms): 104 to 164 s each on 8 vCPUs (AMD EPYC 9755).", "single points in HSE06, then DD-PBE0, with the search for lower states, in our DFT code, 10 runs (113 atoms): 25 to 44 s each on one H100.", "relaxations at each charge, in r²SCAN at the searches' cutoff, in our DFT code (113 atoms): 705 s on 4 vCPUs (AMD EPYC 9755).", "the free atom in r²SCAN, in our DFT code (1 atoms): 34 s on 8 vCPUs (AMD EPYC).", "the free atom in r²SCAN+rVV10, in our DFT code (1 atoms): 91 s on 8 vCPUs (Intel Xeon).", "the free atom in PBEsol, in our DFT code (1 atoms): 21 s on 8 vCPUs (AMD EPYC).", "the free atom in HSE06, in our DFT code (1 atoms): 59 s on 8 vCPUs (Intel Xeon).", "the free atom in DD-PBE0, in our DFT code (1 atoms): 135 s on 8 vCPUs (Intel Xeon).", "the guest's own crystal, relaxed in r²SCAN, in our DFT code (1 atoms): 12 s on 8 vCPUs (AMD EPYC).", "the guest's own crystal, relaxed in r²SCAN+rVV10, in our DFT code (1 atoms): 25 s on 8 vCPUs (Intel Xeon).", "the guest's own crystal, relaxed in PBEsol, in our DFT code (1 atoms): 13 s on 8 vCPUs (AMD EPYC)."]}